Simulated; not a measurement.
{"formula": "Ca2Ti3O8", "space_group": "C2/m", "property": "Seebeck coefficient against doping and temperature", "of": {"carriers": "holes"}, "method": {"name": "Boltzmann equation at a constant relaxation time, on r²SCAN's bands with spin–orbit coupling", "program": "The DFT code and BoltzTraP2 26.3.1"}, "notes": ["BoltzTraP2 interpolated the bands from 332 k-points that symmetry leaves distinct, and misses further points near the edges by about 2 meV.", "Each mass is that of one parabolic band with as many holes and the same conductivity or Seebeck coefficient.", "The values without an axis are for grains of all orientations side by side. In so low a symmetry the axes are the conductivity's principal ones, which are found anew at each doping and temperature.", "While one sign of carrier conducts, the coefficient depends on how the relaxation time changes with energy, and not on its length. The second set of values has scattering in proportion to the density of states, which in doped crystals missed measurements by more, nearly always falling short, and sometimes had the wrong sign.", "Doping only moves the Fermi level in the static crystal's bands, which is crude at 10²¹ per cm³. Phonon drag and polarons are left out, and whether the crystal can be so doped or so heated isn't calculated.", "The remaining notes are on the crystal's structure and ground state.", "In a wide-gap oxide of Ti, V, Nb, Ta, Mo or W, the gap in r²SCAN is typically 0 to 15% below the measured edge of absorption, by our tests."], "caution": "Some of these results are doubtful; see the notes after them.", "values": {"net_doping_per_cm3": [1e+18, 1e+19, 1e+20, 1e+21], "seebeck_coefficient_microvolt_per_K": {"300 K": [725, 527, 331, 148], "600 K": [799, 600, 402, 206], "900 K": [839, 640, 442, 245]}, "seebeck_coefficient_with_scattering_by_density_of_states_microvolt_per_K": {"300 K": [640, 443, 252, 97], "600 K": [744, 546, 349, 160], "900 K": [795, 596, 398, 204]}, "seebeck_coefficient_by_axis_microvolt_per_K": {"best conducting": {"300 K": [710, 512, 316, 142], "600 K": [800, 601, 404, 211], "900 K": [844, 645, 447, 251]}, "second": {"300 K": [747, 548, 350, 151], "600 K": [798, 599, 401, 202], "900 K": [834, 635, 437, 239]}, "third": {"300 K": [725, 527, 332, 153], "600 K": [798, 600, 402, 206], "900 K": [838, 640, 442, 245]}}, "conductivity_over_relaxation_time_1e18_per_ohm_m_s": {"300 K": [0.012, 0.12, 1.1, 10], "600 K": [0.0083, 0.083, 0.82, 7.6], "900 K": [0.0062, 0.062, 0.61, 5.8]}, "conductivity_over_relaxation_time_by_axis_1e18_per_ohm_m_s": {"best conducting": {"300 K": [0.014, 0.14, 1.4, 11], "600 K": [0.0095, 0.095, 0.94, 8.7], "900 K": [0.0071, 0.071, 0.71, 6.7]}, "second": {"300 K": [0.01, 0.1, 1.1, 10], "600 K": [0.008, 0.08, 0.79, 7.4], "900 K": [0.0058, 0.058, 0.58, 5.4]}, "third": {"300 K": [0.01, 0.1, 1.0, 9.1], "600 K": [0.0075, 0.074, 0.74, 6.8], "900 K": [0.0055, 0.055, 0.55, 5.1]}}, "fermi_level_below_the_valence_band_top_eV": {"300 K": [-0.15, -0.09, -0.03, 0.05], "600 K": [-0.37, -0.25, -0.13, 0.0], "900 K": [-0.61, -0.43, -0.25, -0.06]}, "conductivity_mass_in_electron_masses": {"300 K": [2.4, 2.4, 2.5, 2.7], "600 K": [3.4, 3.4, 3.4, 3.7], "900 K": [4.6, 4.6, 4.6, 4.9]}, "seebeck_mass_in_electron_masses": {"300 K": [6.0, 6.0, 6.1, 6.0], "600 K": [5.3, 5.3, 5.3, 5.1], "900 K": [4.8, 4.8, 4.8, 4.7]}, "highest_power_factor_over_relaxation_time_1e10_W_per_m_K2_s": {"300 K": 23, "600 K": 33, "900 K": 35}, "doping_at_that_power_factor_per_cm3": {"300 K": 8e+20, "600 K": 1e+21, "900 K": 1e+21}, "seebeck_coefficient_at_that_power_factor_microvolt_per_K": {"300 K": 163, "600 K": 206, "900 K": 245}, "gap_of_these_bands_eV": 3.24}, "structure": {"cell": {"a": 11.134, "b": 6.07, "c": 5.05, "beta": 110.51}, "sites": [["Ca", "4i", 0.2747, 0, 0.8382], ["Ti", "2a", 0, 0, 0], ["Ti", "4h", 0, 0.2662, 0.5], ["O", "4i", 0.0994, 0, 0.4054], ["O", "4i", 0.3965, 0, 0.548], ["O", "8j", 0.1037, 0.2201, 0.8933]], "relaxed_in": "r²SCAN", "starting_structure": "a calculated one from the Materials Project"}, "ground_state": {"method": "r²SCAN", "program": "dft", "energy_above_hull_meV_per_atom": 9, "magnetic_order": "none"}, "notes_on_the_results": {"notes": ["The bands have a gap of 3.24 eV, against a gap of 3.24 eV without spin–orbit coupling.", "Within 0.3 eV of their top, the valence bands have maxima at a point near k = (0, 0.56, 0) (2 valleys), at the zone-boundary point k = (0.5, 0.5, −0.5) (one valley, 0.03 eV lower), at a point near k = (0.33, 0, −0.33) (2 valleys, 0.10 eV lower), at the zone-boundary point k = (1, 0, 0) (one valley, 0.17 eV lower) and further off at other points. Here k is in the reciprocal axes of the conventional cell. Valleys with a barrier of under 15 meV between them count as one.", "The highest power factor is sought among the dopings of 10¹⁷ to 10²¹ per cm³ that give the coefficient the carriers' own sign, and leave the Fermi level within 0.5 eV of the gap. At 600 and 900 K it is still rising at one of those limits."], "on_the_method": {"known_error": "In our only tests with gaps over 1 eV in r²SCAN, on three oxides and TiCoSb, whose gaps reach 2.2 eV, it fell short of all 14 measured coefficients, typically by a third."}}, "run_times": {"this_property": ["r²SCAN+SOC single point with band energies, 2 runs (13 atoms, 60 k-points): 18 s (bands at 72 k-points) and 40 s (bands at 300 k-points) on 16 vCPUs (AMD EPYC).", "BoltzTraP2, band interpolation and Boltzmann transport (13 atoms, 16 bands, 332 irreducible k-points): 7 s on 4 vCPUs (AMD EPYC).", "BoltzTraP2, band interpolation and search for valleys (13 atoms, 16 bands, 332 irreducible k-points): 2 s on 4 vCPUs (AMD EPYC).", "Together these used 16 vCPU-minutes."]}}